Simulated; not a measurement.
{"material": "amorphous Zr₅₉Ta₄₁ oxide", "family": "amorphous high-κ oxides", "design": {"base": "Ta", "second": "Zr", "second_percent": 59, "third": null, "third_percent": 0, "fourth": null, "fourth_percent": 0, "nitrogen": 0}, "nominal_atomic_percent": {"O": 68.8, "Ta": 12.79, "Zr": 18.41}, "method": "One cell of this glass, which learned potentials quenched from the melt and DFT then relaxed. One cell's values scatter about the glass's. Springs kept the hot anions from pairing. So fast a quench leaves more disorder than a real glass has, and the composition may really crystallise or unmix. VASP then calculated the cells in r²SCAN+rVV10 at one k-point, without spin. A cell counts as relaxed if no force is over 0.15 eV/Å. A learned potential proposes how the ions follow a strain or a field, and directions in which it slides are pinned. That can leave one cell's modulus a fifth too high. The moduli are Voigt's averages, an upper bound. Neighbours are counted within 1.32 times the cation's usual distance to its three nearest anions, and their means are over the cations. The mean bond length averages each kind of bond's median. The formation energy is from the elements' crystals and molecules, whose runs had their own cutoff and k-meshes, with no correction. The electrons' responses are plain r²SCAN's. The spectrum is of independent electrons on a finer mesh, with the empty bands raised by HSE06's shift. Tauc's line is fitted where α is 30,000 to 200,000 per cm, and no gap is given where it ends well below the cells' lowest transitions. The index is at 633 nm, from ε∞ in a finite field, with that spectrum's dispersion.", "check_against_measurements": {"summary": "Against measurements on dense films and bulk glasses of oxides and oxynitrides, this method's mean error, and its root-mean-square error in a change, were: density 1% low and 5% (45 cases); Young's modulus 18% low and 21% (29 cases); index 1% high and 3% (34 cases); dielectric constant κ 3% low and 37% (76 cases); Tauc gap 13% low and 23% (31 cases, and 1 with no value). Over amorphous materials of all sorts, they were 1% high and 2% for 50 bond lengths, and 1% high and 13% for 53 coordination numbers. No formation energy or thermal conductivity was compared.", "properties": {"density": {"bar": "met", "least_change_taken_as_resolved": "12%"}, "Young's modulus": {"bar": "missed, with an error in a change of 21% (23% among films), against a bar of 11% and 64% for predicting no change", "least_change_taken_as_resolved": "26%"}, "refractive index": {"bar": "missed, with an error in a change of 4.1% among films, against a bar of 3.5% and 19% for predicting no change", "least_change_taken_as_resolved": "7%"}, "dielectric constant κ": {"bar": "missed, with an error in a change of 37% (45% among films), against a bar of 15% and 90% for predicting no change", "least_change_taken_as_resolved": "57%"}, "Tauc gap": {"bar": "missed, with an error in a change of 23%, against a bar of 9% and 39% for predicting no change", "least_change_taken_as_resolved": "26%"}, "mean bond length": {"bar": "missed, with an error in a change of 2.7% among films, against a bar of 2% and 22% for predicting no change", "least_change_taken_as_resolved": "4%"}, "mean coordination number": {"bar": "missed, with an error in a change of 13% (15% among films), against a bar of 10% and 69% for predicting no change", "least_change_taken_as_resolved": "17%"}}}, "known_limit": "In the comparison with measurements, five of nine films with much La or Zr had a calculated κ of 1.6 to 1.8 times the measured one, though two of LaLuO₃ had a third too little. So a rise in κ that comes from adding either may not be real.", "atoms_in_the_cell": {"O": 66, "Ta": 12, "Zr": 18}, "density_g_per_cm3": 6.355, "youngs_modulus_gpa": 117.373, "mean_coordination": 6.133, "mean_bond_length_angstrom": 2.068, "formation_energy_ev_per_atom": -3.38, "bulk_modulus_gpa": 103.697, "shear_modulus_gpa": 44.753, "failures": [], "structure_from_the_learned_potential": {"cubic_cell_side_angstrom": 10.846, "positions_angstrom": {"O": [[4.24, 7.706, 9.476], [0.59, 9.701, 0.599], [8.033, 8.069, 3.16], [9.253, 2.461, 8.69], [0.943, 0.238, 6.412], [8.49, 0.495, 6.832], [8.827, 1.393, 2.703], [10.471, 3.234, 3.883], [3.721, 1.552, 9.64], [10.373, 10.464, 9.224], [2.771, 2.691, 1.099], [4.633, 4.281, 8.447], [6.863, 8.779, 10.295], [4.171, 5.516, 0.242], [4.786, 0.451, 2.352], [1.191, 1.979, 9.178], [10.721, 2.692, 6.581], [3.355, 6.144, 5.623], [3.043, 7.816, 0.857], [9.373, 6.274, 8.321], [4.583, 8.655, 6.813], [2.405, 10.053, 8.629], [4.698, 4.959, 3.252], [8.003, 5.988, 0.973], [8.116, 4.444, 6.608], [0.381, 0.717, 3.761], [2.783, 0.399, 4.809], [4.427, 2.473, 4.043], [6.504, 2.398, 7.954], [0.468, 7.939, 7.434], [8.563, 6.964, 5.678], [2.359, 8.628, 5.696], [10.5, 4.442, 9.778], [5.74, 4.357, 5.905], [8.654, 9.92, 1.086], [8.51, 3.156, 0.764], [2.784, 2.957, 6.485], [5.471, 7.677, 1.719], [10.452, 6.786, 2.101], [6.53, 0.805, 5.026], [4.803, 9.501, 4.17], [10.632, 4.268, 1.543], [1.993, 3.892, 4.226], [5.799, 2.314, 0.309], [0.308, 1.404, 0.753], [9.27, 5.534, 3.836], [7.841, 0.531, 9.816], [6.377, 6.502, 7.779], [7.429, 3.763, 3.529], [7.563, 4.422, 9.24], [0.689, 6.803, 4.56], [8.34, 8.87, 8.155], [10.57, 9.091, 3.02], [2.138, 5.744, 2.168], [3.613, 7.507, 3.393], [2.54, 6.411, 8.114], [6.101, 10.266, 8.071], [2.161, 9.404, 2.843], [4.58, 0.716, 6.472], [10.059, 8.867, 5.422], [6.031, 6.856, 4.848], [3.269, 10.6, 0.537], [0.487, 5.237, 6.724], [9.297, 7.897, 10.616], [2.276, 4.413, 9.788], [1.042, 6.806, 10.61]], "Ta": [[8.944, 3.217, 2.611], [4.153, 1.543, 0.695], [6.61, 0.801, 6.98], [8.692, 9.739, 9.998], [9.603, 7.545, 3.976], [4.475, 7.758, 5.103], [1.603, 6.692, 6.51], [2.872, 6.453, 10.0], [9.448, 7.746, 7.189], [4.739, 0.701, 4.384], [6.354, 4.622, 7.803], [4.017, 6.141, 2.032]], "Zr": [[7.416, 5.267, 4.88], [1.566, 0.101, 10.148], [4.029, 9.285, 2.116], [1.112, 8.051, 1.555], [9.788, 4.251, 7.815], [3.91, 4.12, 5.012], [0.563, 5.073, 3.349], [1.114, 2.193, 5.08], [3.058, 10.242, 6.828], [5.84, 8.295, 8.561], [10.208, 0.102, 2.001], [7.522, 2.524, 10.047], [9.803, 5.987, 0.082], [0.906, 3.254, 0.092], [0.989, 9.808, 4.573], [10.192, 0.998, 7.669], [7.463, 7.834, 1.223], [3.04, 3.057, 8.498]]}}, "structure_relaxed_by_dft": {"cubic_cell_side_angstrom": 10.836, "positions_angstrom": {"O": [[4.218, 7.682, 9.444], [0.594, 9.679, 0.603], [8.012, 8.039, 3.165], [9.24, 2.458, 8.673], [0.946, 0.225, 6.402], [8.493, 0.493, 6.838], [8.828, 1.409, 2.72], [10.484, 3.213, 3.866], [3.716, 1.519, 9.622], [10.355, 10.448, 9.217], [2.754, 2.659, 1.092], [4.62, 4.285, 8.449], [6.836, 8.794, 10.293], [4.184, 5.502, 0.24], [4.779, 0.448, 2.343], [1.181, 1.969, 9.154], [10.724, 2.69, 6.569], [3.363, 6.148, 5.631], [3.044, 7.789, 0.85], [9.383, 6.277, 8.342], [4.581, 8.664, 6.811], [2.385, 10.026, 8.617], [4.72, 4.969, 3.268], [7.99, 5.977, 0.981], [8.102, 4.443, 6.607], [0.399, 0.706, 3.745], [2.785, 0.396, 4.816], [4.388, 2.472, 4.02], [6.5, 2.418, 7.952], [0.47, 7.951, 7.424], [8.576, 6.927, 5.671], [2.369, 8.615, 5.691], [10.49, 4.42, 9.755], [5.737, 4.362, 5.907], [8.637, 9.914, 1.095], [8.515, 3.168, 0.763], [2.792, 2.954, 6.48], [5.466, 7.665, 1.714], [10.426, 6.775, 2.114], [6.535, 0.837, 5.017], [4.803, 9.504, 4.165], [10.627, 4.27, 1.541], [1.994, 3.904, 4.241], [5.791, 2.324, 0.307], [0.291, 1.397, 0.739], [9.275, 5.493, 3.837], [7.833, 0.546, 9.824], [6.372, 6.508, 7.775], [7.407, 3.75, 3.532], [7.574, 4.441, 9.238], [0.706, 6.828, 4.538], [8.318, 8.849, 8.158], [10.547, 9.084, 3.016], [2.145, 5.735, 2.168], [3.615, 7.506, 3.383], [2.502, 6.377, 8.108], [6.108, 10.274, 8.075], [2.158, 9.393, 2.841], [4.589, 0.73, 6.463], [10.037, 8.851, 5.415], [6.035, 6.864, 4.859], [3.27, 10.568, 0.527], [0.448, 5.257, 6.667], [9.266, 7.896, 10.614], [2.274, 4.401, 9.791], [1.021, 6.78, 10.611]], "Ta": [[8.941, 3.24, 2.615], [4.155, 1.532, 0.694], [6.62, 0.818, 6.975], [8.668, 9.734, 9.99], [9.593, 7.527, 3.966], [4.468, 7.76, 5.101], [1.601, 6.7, 6.491], [2.862, 6.429, 9.999], [9.439, 7.741, 7.179], [4.75, 0.704, 4.374], [6.347, 4.628, 7.804], [4.031, 6.133, 2.028]], "Zr": [[7.397, 5.261, 4.872], [1.564, 0.089, 10.142], [4.022, 9.271, 2.104], [1.103, 8.026, 1.558], [9.778, 4.25, 7.795], [3.908, 4.119, 5.01], [0.568, 5.07, 3.347], [1.125, 2.186, 5.065], [3.057, 10.249, 6.822], [5.826, 8.304, 8.552], [10.193, 0.108, 2.005], [7.52, 2.537, 10.04], [9.773, 5.978, 0.043], [0.89, 3.249, 0.089], [0.991, 9.782, 4.568], [10.205, 1.003, 7.669], [7.457, 7.83, 1.221], [3.042, 3.039, 8.49]]}}, "run_times": ["melt and quench on the learned potential PET-MAD-S 1.6 (with VASP's single points, to correct its pressure), 6 runs (96 to 103 atoms): 2,937 to 6,650 s each on 4 vCPUs (AMD EPYC, Intel Xeon).", "r²SCAN+rVV10 relaxation in VASP, 6 runs (96 to 103 atoms): 240 to 2,525 s each on 16 vCPUs (AMD EPYC, Intel Xeon).", "r²SCAN response to a field in VASP, 4 runs (96 to 103 atoms): 1,001 to 2,463 s each on 16 vCPUs (AMD EPYC, Intel Xeon).", "r²SCAN+rVV10 force constants in VASP, 4 runs (96 to 103 atoms): 382 to 660 s each on 16 vCPUs (AMD EPYC, Intel Xeon).", "r²SCAN+rVV10 elastic constants in VASP, 6 runs (96 to 103 atoms): 502 to 1,195 s each on 16 vCPUs (AMD EPYC, Intel Xeon).", "HSE06 levels in VASP, 4 runs (96 to 103 atoms): 176 to 323 s each on 16 vCPUs (AMD EPYC, Intel Xeon).", "r²SCAN optical spectrum in VASP, 4 runs (96 to 103 atoms): 475 to 921 s each on 16 vCPUs (AMD EPYC, Intel Xeon)."]}